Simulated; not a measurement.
{"formula": "MnRhPt6", "space_group": "P4/mmm", "property": "magnetic ground state among collinear orders", "method": {"name": "r²SCAN", "program": "dft", "known_error": "On metals of V to Ni other than oxides and halides in our tests, it told rightly whether a magnet has a net moment or is an antiferromagnet in 82 of 96, made strong magnets' net moments 14% too large on average, and gave moments to 13 of 22 that have no magnetic order. Its competing phases and elements may have used any of our builds. Put on one zero, their energies agreed within 0.13 meV per atom in nine of ten, but about one magnetic run in fifty ended in another state."}, "notes": ["The moments are spins alone, and a site's is that within a sphere whose radius is about 0.4 of its atom's shortest bond.", "A label such as Pt1 counts that element's sites, in the structure's order.", "The values with spin–orbit coupling rest on a further run, with no atom moved and the spins started along c. All the others leave it out.", "Plain r²SCAN's moments in the antiferromagnetic metals that we tested were about right where the measured ones are large, but 1 to 2 μB too high where those are about 2 μB or less. Plain r²SCAN also gives moments, small or large, to many metals that have no magnetic order.", "The magnetic orders were compared without spin–orbit coupling, which is strong on Rh, and can change which is lowest."], "caution": "Some of these results are doubtful; see the notes after them.", "structure": {"cell": {"a": 5.532, "c": 3.919}, "sites": [["Mn", "1a", 0, 0, 0], ["Rh", "1c", 0.5, 0.5, 0], ["Pt", "2f", 0, 0.5, 0], ["Pt", "4k", 0.2495, 0.2495, 0.5]], "relaxed_in": "r²SCAN", "starting_structure": "a calculated one from the Alexandria database"}, "values": {"magnetic_order": "antiferromagnetic", "kind_of_order_is_decided_in_this_method": true, "net_moment_μB_per_formula_unit": 0.0, "site_moments_μB": {"Mn": [4.11, -4.11], "Rh": [1.07, -1.07], "Pt1": [0.09, -0.09]}, "with_spin_orbit": {"sizes_of_spin_moments_μB": {"Mn": 4.09, "Rh": 0.89}}, "without_it_on_the_same_k_points": {"sizes_of_spin_moments_μB": {"Mn": 4.11, "Rh": 1.01}}, "list_of_orders": [{"order": "the ground state's order (spins opposed in all of the Mn–Mn pairs at 3.93 Å and none at 5.53 Å)", "energy_meV_per_magnetic_atom": -79}, {"order": "parallel spins on Mn with Rh opposed", "energy_meV_per_magnetic_atom": -40}, {"order": "spins opposed in none of the Mn–Mn pairs at 3.93 Å and all at 5.53 Å", "energy_meV_per_magnetic_atom": -39}, {"order": "spins opposed in none of the Mn–Mn pairs at 3.93 Å and half at 5.53 Å", "energy_meV_per_magnetic_atom": -30}, {"order": "parallel spins", "energy_meV_per_magnetic_atom": 0}]}, "ground_state": {"method": "r²SCAN", "program": "dft", "energy_above_hull_meV_per_atom": 28}, "notes_on_the_results": {"notes": ["By their coarse meshes of k-points, the list's energies can be several meV off.", "The crystal lies 28 meV per atom above another structure of this formula, one built by analogy with a form of MnPt₆Cu, in space group Fm-3m.", "Spins are opposed in all of the Mn–Mn pairs at 3.92 Å and in none at 5.53 Å. The spins form alternating (001) layers, 3.9 Å apart.", "This is the lowest state found from seven collinear starts. The list's distances and energies, per Mn, are from rougher runs with fewer k-points, on the structure relaxed from parallel spins. With the two compared states relaxed and with the full k-points, this state lies 36 meV per Mn below the state whose large Mn spins are parallel. The list leaves out further states, from −13.1 up."]}}